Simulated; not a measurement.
{"formula": "AlAsTe", "space_group": "Pca2_1", "property": "electric field gradients and quadrupole couplings", "method": {"name": "r²SCAN", "program": "dft", "known_error": "In our tests on 74 crystals, 83 quadrupole couplings of various elements lay typically 10% from the measured ones, and within 25% four times in five, though small ones can be far off."}, "notes": ["The gradients are for atoms at rest. Vzz is the tensor's principal value of largest size. A coupling is the size of eQVzz/h, for the isotope's tabulated quadrupole moment Q (Stone, IAEA, INDC(NDS)-0833, 2021).", "Spin–orbit coupling is left out, which can move the gradients at and beside Te. In our tests it moved some heavy elements' by next to nothing, and Bi's in Bi₂Se₃ by over half."], "caution": "The crystal's structure or ground state is in some doubt; see the notes after the results.", "structure": {"cell": {"a": 6.513, "b": 6.558, "c": 6.497}, "sites": [["Al", "4a", 0.0191, 0.2137, 0], ["As", "4a", 0.1166, 0.1305, 0.3746], ["Te", "4a", 0.1126, 0.64, 0.1042]], "relaxed_in": "r²SCAN", "starting_structure": "a calculated one from the Alexandria database"}, "values": {"sites": {"Al": {"Vzz_1e21_V_per_m2": 0.82, "asymmetry": 0.44, "isotope": "27Al", "quadrupole_coupling_size_MHz": 2.89, "highest_NQR_line_MHz": 0.838}, "As": {"Vzz_1e21_V_per_m2": 29.1, "asymmetry": 0.02, "Vzz_axis": "towards a neighbouring Te", "isotope": "75As", "quadrupole_coupling_size_MHz": 219, "highest_NQR_line_MHz": 109}, "Te": {"Vzz_1e21_V_per_m2": 42.9, "asymmetry": 0.02}}}, "ground_state": {"method": "r²SCAN", "program": "dft", "energy_above_hull_meV_per_atom": 97, "magnetic_order": "none"}, "notes_on_the_results": {"notes": ["Among the atoms of As, Vzz lies along 4 different directions.", "By Löwdin's projections, As's p orbital along the axis of Vzz holds 0.94 electrons, and the two across it 1.34 each on average. These counts move charge from anions to cations, so they compare only between sites with like neighbours, and to about 0.03 electron. In our tests such counts followed large changes of a gradient, but not always those of about 10%.", "The remaining notes are on the crystal's structure and ground state.", "Without spin–orbit coupling, a narrow gap in r²SCAN of a compound of Sb, Te, Hg or Tl can be too wide as well as too narrow."]}, "run_times": {"this_property": ["r²SCAN single point with electric field gradients (12 atoms, 128 k-points): 13 s on 4 vCPUs (AMD EPYC).", "r²SCAN single point (12 atoms, 128 k-points): 18 s on 4 vCPUs (AMD EPYC).", "Together these used 2.1 vCPU-minutes."]}}